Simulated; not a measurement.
{"formula": "Ru2IrGa4", "space_group": "I4/mmm", "property": "electric field gradients and quadrupole couplings", "method": {"name": "r²SCAN", "program": "dft", "known_error": "These runs use's own PAW data, which differ from the ground state's."}, "notes": ["The gradients are for atoms at rest. Vzz is the tensor's principal value of largest size. A coupling is the size of eQVzz/h, for the isotope's tabulated quadrupole moment Q (Stone, IAEA, INDC(NDS)-0833, 2021).", "Spin–orbit coupling is left out, which can move the gradients at and beside Ir. In our tests it moved some heavy elements' by next to nothing, and Bi's in Bi₂Se₃ by over half."], "caution": "Some of these results are doubtful; see the notes after them.", "structure": {"cell": {"a": 5.906, "c": 6.006}, "sites": [["Ru", "4c", 0, 0.5, 0], ["Ir", "2a", 0, 0, 0], ["Ga", "8f", 0.25, 0.25, 0.25]], "relaxed_in": "r²SCAN", "starting_structure": "a calculated one from the Alexandria database"}, "values": {"sites": {"Ru": {"Vzz_1e21_V_per_m2": 2.66, "asymmetry": 0.84, "isotope": "101Ru", "quadrupole_coupling_size_MHz": 29.6, "highest_NQR_line_MHz": 8.04}, "Ir": {"Vzz_1e21_V_per_m2": 16.6, "asymmetry": 0.0, "Vzz_axis": "along c", "isotope": "191Ir", "quadrupole_coupling_size_MHz": 327, "highest_NQR_line_MHz": 163}, "Ga": {"Vzz_1e21_V_per_m2": 10.1, "asymmetry": 0.05, "isotope": "69Ga", "quadrupole_coupling_size_MHz": 41.8, "highest_NQR_line_MHz": 20.9}}}, "ground_state": {"method": "r²SCAN", "program": "dft", "energy_above_hull_meV_per_atom": 54, "magnetic_order": "none"}, "notes_on_the_results": {"notes": ["By Löwdin's projections in the DFT code, Ir's d orbitals hold 8.17 electrons, and dxy + dx²−y² − (dxz + dyz)/2 − dz² is −0.19, with z along the axis of Vzz. These counts move charge from anions to cations, so they compare only between sites with like neighbours, and to about 0.03 electron. A positive imbalance makes Vzz more positive, but uneven p orbitals, which aren't counted, often outweigh it.", "The gradient at Ir is less sure than the known error says.", "At Ru and Ga, a coarser mesh of k-points may change the gradient by up to a quarter, or by 0.04 × 10²¹ V/m² where it is small.", "Where the asymmetry is near 1, Vzz's sign and axis say little."]}, "run_times": {"this_property": ["r²SCAN single point with electric field gradients (7 atoms, 16×16×16 k-mesh): 56 s on 4 vCPUs (Intel Xeon).", "r²SCAN single point with electric field gradients on a coarser k-mesh as a check (7 atoms, 1,944 k-points): 35 s on 4 vCPUs (Intel Xeon).", "r²SCAN single point (7 atoms, 864 k-points): 18 s on 4 vCPUs (AMD EPYC).", "Together these used 7.3 vCPU-minutes."]}}